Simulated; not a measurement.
{"formula": "C13H14N2O2S", "space_group": "P2_1", "property": "spin–orbit splittings at the band edges", "method": {"name": "r²SCAN with spin–orbit coupling", "program": "dft", "known_error": "In our tests on 11 semiconductors with no atom heavier than tellurium, r²SCAN's split-off energies were typically 5% under the measured ones (in Carrier and Wei, arXiv:cond-mat/0403409), while its gaps are usually too narrow, and its spin splittings have had only one test against measurement (Sakano et al., arXiv:1205.3005)."}, "notes": ["The bands, and so the gap, were made self-consistent with spin–orbit coupling, with no atom moved.", "Coordinates of k are in the reciprocal axes of the conventional cell.", "The remaining notes are on the crystal's structure and ground state.", "In a crystal of molecules, the gap in r²SCAN+rVV10 was typically 35 to 45% narrower than by G₀W₀ in our tests."], "values": {"r²SCAN_gap_without_the_coupling_eV": 3.41, "r²SCAN_gap_with_the_coupling_eV": 3.41, "valence_top_at": "Γ", "conduction_bottom_at": "zone-boundary point k = (0.5, 0, −0.5)", "valence_spin_splitting_meV": 0, "valence_spin_splitting_coefficient_α_eV_Å": "under 0.05", "conduction_spin_splitting_meV": 0, "conduction_spin_splitting_coefficient_α_eV_Å": "under 0.05"}, "structure": {"cell": {"a": 8.119, "b": 5.537, "c": 13.65, "beta": 102.09}, "sites": [["C", "2a", 0.0031, 0.0138, 0.3169], ["C", "2a", 0.0175, 0.2343, 0.3667], ["C", "2a", 0.0734, 0.0946, 0.1273], ["C", "2a", 0.1006, 0.7934, 0.577], ["C", "2a", 0.1281, 0.3549, 0.6784], ["C", "2a", 0.1568, 1, 0.0484], ["C", "2a", 0.2324, 0.6368, 0.5701], ["C", "2a", 0.2444, 0.417, 0.6214], ["C", "2a", 0.2529, 0.1377, 0.0029], ["C", "2a", 0.3595, 0.7054, 0.51], ["C", "2a", 0.4071, 0.8214, 0.8222], ["C", "2a", 0.4382, 0.1891, 0.884], ["C", "2a", 0.4896, 0.0423, 0.815], ["H", "2a", 0.0629, 0.5647, 0.8892], ["H", "2a", 0.0903, 0.9642, 0.5376], ["H", "2a", 0.0967, 0.2864, 0.1436], ["H", "2a", 0.1184, 0.3578, 0.3606], ["H", "2a", 0.1375, 0.1849, 0.7184], ["H", "2a", 0.138, 0.8114, 0.0283], ["H", "2a", 0.2787, 0.3263, 0.0217], ["H", "2a", 0.3361, 0.8859, 0.4785], ["H", "2a", 0.3476, 0.2948, 0.6179], ["H", "2a", 0.3572, 0.5804, 0.4476], ["H", "2a", 0.4143, 0.6581, 0.7802], ["H", "2a", 0.4238, 0.586, 0.2323], ["H", "2a", 0.4864, 0.6981, 0.5567], ["H", "2a", 0.4663, 0.374, 0.906], ["O", "2a", 0.1336, 0.6794, 0.2229], ["O", "2a", 0.3135, 0.032, 0.2891], ["N", "2a", 0.312, 0.8281, 0.8906], ["N", "2a", 0.3318, 0.0563, 0.9278], ["S", "2a", 0.1494, 0.9364, 0.2432]], "relaxed_in": "r²SCAN+rVV10", "starting_structure": "a measured one from the Crystallography Open Database"}, "ground_state": {"method": "r²SCAN+rVV10", "program": "dft", "energy_above_hull_meV_per_atom": 246, "magnetic_order": "none"}, "notes_on_the_results": {"notes": ["Without the coupling, neither edge is a threefold level that lies clear of the other bands, so no split-off energy is given.", "Spins at the valence edge: the band's two branches lie within 1 meV of each other. Near Γ they have no splitting that is linear in k, or one with a coefficient under 0.05 eV Å.", "Spins at the conduction edge: the band's two branches lie within 1 meV of each other. Near the zone-boundary point k = (0.5, 0, −0.5) they have no splitting that is linear in k, or one with a coefficient under 0.05 eV Å.", "The remaining notes are on the crystal's structure and ground state.", "Its volume ends 8% smaller than in the measured structure from which it began. The calculation leaves out thermal and zero-point expansion."]}, "run_times": {"this_property": ["r²SCAN single point, 2 runs (64 atoms): 14 s (18 k-points) and 24 s (72 k-points) on 16 vCPUs (AMD EPYC).", "r²SCAN single point with band energies, 2 runs (64 atoms, 18 k-points): 24 s (bands at 26 k-points) and 37 s (bands at 61 k-points) on 16 vCPUs (AMD EPYC).", "r²SCAN+SOC single point with band energies (64 atoms, 18 k-points, with a search for the band edges over many further k-points): 2.8 min on 16 vCPUs (AMD EPYC).", "Together these used 71 vCPU-minutes."]}}